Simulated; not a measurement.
{"series": "Core levels after adsorption of GaEt3 on hydroxylated amorphous oxides", "what_changes": "the oxide", "about": "These values are gathered from the members' own records, and the series may have further members that aren't given here. A pair of members is compared in the methods that have both. The methods disagree on it if two put it in opposite orders, each by more than any stated margin, and it's otherwise too close to tell if one is within that margin. Signs are counted likewise. A percentage is null where the mean size is within the margin. Agreement between methods doesn't show that they're right.", "quantities": [{"quantity": "Ga 2p3/2 binding energy from the clean face's vacuum level, in eV", "methods_and_checks": ["Plane-wave PAW DFT in VASP 6.6.1, as the difference of total energies with and without a core hole, corrected on a surface for the hole's periodic images. Each functional takes the same structure, which r²SCAN+rVV10 in our DFT code relaxed, mostly from a learned potential's proposal. Each element's binding energies are tied to one measured line, so the functionals' agreement on their size shows little, and it's their changes between members that test them. The runs have a frozen core, and on our test molecules r²SCAN's 2p shifts of Al, Si, P and S were on average 6 to 7% larger than all-electron PySCF's, by up to 0.6 eV, and some metals' were off by as large a share or more. A small shift whose initial- and final-state parts nearly cancel can be off by a larger one. A member with unlike atoms of an element gives the sort that its note names. Unless the quantity names an element, that atom can be of another element from one member to the next, as the one that binds comes first. Outside metals each face has its own zero, its vacuum level, so a change of binding energy between faces includes that of their potentials, and spectra wouldn't show it as it stands. Members can differ in their site and coverage, and their own records have the known errors."], "members": [{"member": "amorphous Al₂O₃ with 7.2 OH per nm²", "note": "2p3/2 of Ga in GaEt3, bonded to 3 C, and to O of the surface; its sort is unchecked against measurements", "r²SCAN": 1121.0, "HSE06": 1120.99, "PBEsol": 1120.86}, {"member": "amorphous SiO₂ with 4.1 OH per nm²", "note": "2p3/2 of Ga in GaEt3 (which has no bond to the surface), bonded to 3 C; its sort is unchecked against measurements", "r²SCAN": 1121.33, "HSE06": 1121.32, "PBEsol": 1121.18}, {"member": "amorphous InGaZnO₄ with 6.9 OH per nm²", "note": "2p3/2 of Ga in GaEt3, bonded to 3 C, and to O of the surface; its sort is unchecked against measurements", "r²SCAN": 1120.81, "HSE06": 1120.85, "PBEsol": 1120.64}, {"member": "amorphous HfO₂ with 6.7 OH per nm²", "note": "2p3/2 of Ga in GaEt3, bonded to 3 C, and to O of the surface; its sort is unchecked against measurements", "r²SCAN": 1120.29, "HSE06": 1120.3, "PBEsol": 1120.17}], "agreement": {"margin": 0.1, "all methods": {"on_each_member's_sign": {"agree": 4, "disagree": 0}, "on_each_pair's_order": {"agree": 6, "disagree": 0}}, "HSE06 against r²SCAN": {"on_each_member's_sign": {"agree": 4, "disagree": 0}, "on_each_pair's_order": {"agree": 6, "disagree": 0}, "mean_difference": 0.0075, "mean_absolute_difference_as_percent_of_the_mean_size": 0.0, "mean_absolute_difference_in_changes_between_members_as_percent_of_their_mean_size": 5.1}, "PBEsol against r²SCAN": {"on_each_member's_sign": {"agree": 4, "disagree": 0}, "on_each_pair's_order": {"agree": 6, "disagree": 0}, "mean_difference": -0.145, "mean_absolute_difference_as_percent_of_the_mean_size": 0.0, "mean_absolute_difference_in_changes_between_members_as_percent_of_their_mean_size": 4.8}}}, {"quantity": "shift from free GaEt3's Ga bonded to 3 C, in eV", "methods_and_checks": ["Plane-wave PAW DFT in VASP 6.6.1, as the difference of total energies with and without a core hole, corrected on a surface for the hole's periodic images. Each functional takes the same structure, which r²SCAN+rVV10 in our DFT code relaxed, mostly from a learned potential's proposal. Each element's binding energies are tied to one measured line, so the functionals' agreement on their size shows little, and it's their changes between members that test them. The runs have a frozen core, and on our test molecules r²SCAN's 2p shifts of Al, Si, P and S were on average 6 to 7% larger than all-electron PySCF's, by up to 0.6 eV, and some metals' were off by as large a share or more. A small shift whose initial- and final-state parts nearly cancel can be off by a larger one. A member with unlike atoms of an element gives the sort that its note names. Unless the quantity names an element, that atom can be of another element from one member to the next, as the one that binds comes first. Outside metals each face has its own zero, its vacuum level, so a change of binding energy between faces includes that of their potentials, and spectra wouldn't show it as it stands. Members can differ in their site and coverage, and their own records have the known errors."], "members": [{"member": "amorphous Al₂O₃ with 7.2 OH per nm²", "note": "2p3/2 of Ga in GaEt3, bonded to 3 C, and to O of the surface; counted from free GaEt3's Ga bonded to 3 C; its sort is unchecked against measurements", "r²SCAN": -1.77, "HSE06": -1.77, "PBEsol": -1.8}, {"member": "amorphous SiO₂ with 4.1 OH per nm²", "note": "2p3/2 of Ga in GaEt3 (which has no bond to the surface), bonded to 3 C; counted from free GaEt3's Ga bonded to 3 C; its sort is unchecked against measurements", "r²SCAN": -1.44, "HSE06": -1.45, "PBEsol": -1.48}, {"member": "amorphous InGaZnO₄ with 6.9 OH per nm²", "note": "2p3/2 of Ga in GaEt3, bonded to 3 C, and to O of the surface; counted from free GaEt3's Ga bonded to 3 C; its sort is unchecked against measurements", "r²SCAN": -1.96, "HSE06": -1.92, "PBEsol": -2.03}, {"member": "amorphous HfO₂ with 6.7 OH per nm²", "note": "2p3/2 of Ga in GaEt3, bonded to 3 C, and to O of the surface; counted from free GaEt3's Ga bonded to 3 C; its sort is unchecked against measurements", "r²SCAN": -2.47, "HSE06": -2.46, "PBEsol": -2.49}], "agreement": {"margin": 0.1, "all methods": {"on_each_member's_sign": {"agree": 4, "disagree": 0}, "on_each_pair's_order": {"agree": 6, "disagree": 0}}, "HSE06 against r²SCAN": {"on_each_member's_sign": {"agree": 4, "disagree": 0}, "on_each_pair's_order": {"agree": 6, "disagree": 0}, "mean_difference": 0.01, "mean_absolute_difference_as_percent_of_the_mean_size": 0.8, "mean_absolute_difference_in_changes_between_members_as_percent_of_their_mean_size": 4.9}, "PBEsol against r²SCAN": {"on_each_member's_sign": {"agree": 4, "disagree": 0}, "on_each_pair's_order": {"agree": 6, "disagree": 0}, "mean_difference": -0.04, "mean_absolute_difference_as_percent_of_the_mean_size": 2.1, "mean_absolute_difference_in_changes_between_members_as_percent_of_their_mean_size": 4.9}}}, {"quantity": "C 1s binding energy from the clean face's vacuum level, in eV", "methods_and_checks": ["Plane-wave PAW DFT in VASP 6.6.1, as the difference of total energies with and without a core hole, corrected on a surface for the hole's periodic images. Each functional takes the same structure, which r²SCAN+rVV10 in our DFT code relaxed, mostly from a learned potential's proposal. Each element's binding energies are tied to one measured line, so the functionals' agreement on their size shows little, and it's their changes between members that test them. The runs have a frozen core, and on our test molecules r²SCAN's 2p shifts of Al, Si, P and S were on average 6 to 7% larger than all-electron PySCF's, by up to 0.6 eV, and some metals' were off by as large a share or more. A small shift whose initial- and final-state parts nearly cancel can be off by a larger one. A member with unlike atoms of an element gives the sort that its note names. Unless the quantity names an element, that atom can be of another element from one member to the next, as the one that binds comes first. Outside metals each face has its own zero, its vacuum level, so a change of binding energy between faces includes that of their potentials, and spectra wouldn't show it as it stands. Members can differ in their site and coverage, and their own records have the known errors."], "members": [{"member": "amorphous Al₂O₃ with 7.2 OH per nm²", "note": "1s of C in GaEt3, bonded to 2 H, C and Ga; its sort is unchecked against measurements", "r²SCAN": 288.33, "HSE06": 288.36, "PBEsol": 288.42}, {"member": "amorphous SiO₂ with 4.1 OH per nm²", "note": "1s of C in GaEt3 (which has no bond to the surface), bonded to 2 H, C and Ga; its sort is unchecked against measurements", "r²SCAN": 288.19, "HSE06": 288.21, "PBEsol": 288.28}, {"member": "amorphous InGaZnO₄ with 6.9 OH per nm²", "note": "1s of C in GaEt3, bonded to 2 H, C and Ga; its sort is unchecked against measurements", "r²SCAN": 288.15, "HSE06": 288.22, "PBEsol": 288.21}, {"member": "amorphous HfO₂ with 6.7 OH per nm²", "note": "1s of C in GaEt3, bonded to 2 H, C and Ga; its sort is unchecked against measurements", "r²SCAN": 287.47, "HSE06": 287.5, "PBEsol": 287.56}], "agreement": {"margin": 0.1, "all methods": {"on_each_member's_sign": {"agree": 4, "disagree": 0}, "on_each_pair's_order": {"agree": 5, "disagree": 0, "too_close_to_tell": 1}}, "HSE06 against r²SCAN": {"on_each_member's_sign": {"agree": 4, "disagree": 0}, "on_each_pair's_order": {"agree": 5, "disagree": 0, "too_close_to_tell": 1}, "mean_difference": 0.0375, "mean_absolute_difference_as_percent_of_the_mean_size": 0.0, "mean_absolute_difference_in_changes_between_members_as_percent_of_their_mean_size": 5.7}, "PBEsol against r²SCAN": {"on_each_member's_sign": {"agree": 4, "disagree": 0}, "on_each_pair's_order": {"agree": 5, "disagree": 0, "too_close_to_tell": 1}, "mean_difference": 0.0825, "mean_absolute_difference_as_percent_of_the_mean_size": 0.0, "mean_absolute_difference_in_changes_between_members_as_percent_of_their_mean_size": 3.4}}}, {"quantity": "shift from free GaEt3's C bonded to 2 H, C and Ga, in eV", "methods_and_checks": ["Plane-wave PAW DFT in VASP 6.6.1, as the difference of total energies with and without a core hole, corrected on a surface for the hole's periodic images. Each functional takes the same structure, which r²SCAN+rVV10 in our DFT code relaxed, mostly from a learned potential's proposal. Each element's binding energies are tied to one measured line, so the functionals' agreement on their size shows little, and it's their changes between members that test them. The runs have a frozen core, and on our test molecules r²SCAN's 2p shifts of Al, Si, P and S were on average 6 to 7% larger than all-electron PySCF's, by up to 0.6 eV, and some metals' were off by as large a share or more. A small shift whose initial- and final-state parts nearly cancel can be off by a larger one. A member with unlike atoms of an element gives the sort that its note names. Unless the quantity names an element, that atom can be of another element from one member to the next, as the one that binds comes first. Outside metals each face has its own zero, its vacuum level, so a change of binding energy between faces includes that of their potentials, and spectra wouldn't show it as it stands. Members can differ in their site and coverage, and their own records have the known errors."], "members": [{"member": "amorphous Al₂O₃ with 7.2 OH per nm²", "note": "1s of C in GaEt3, bonded to 2 H, C and Ga; counted from free GaEt3's C bonded to 2 H, C and Ga; its sort is unchecked against measurements", "r²SCAN": -1.15, "HSE06": -1.15, "PBEsol": -1.19}, {"member": "amorphous SiO₂ with 4.1 OH per nm²", "note": "1s of C in GaEt3 (which has no bond to the surface), bonded to 2 H, C and Ga; counted from free GaEt3's C bonded to 2 H, C and Ga; its sort is unchecked against measurements", "r²SCAN": -1.29, "HSE06": -1.31, "PBEsol": -1.33}, {"member": "amorphous InGaZnO₄ with 6.9 OH per nm²", "note": "1s of C in GaEt3, bonded to 2 H, C and Ga; counted from free GaEt3's C bonded to 2 H, C and Ga; its sort is unchecked against measurements", "r²SCAN": -1.33, "HSE06": -1.3, "PBEsol": -1.4}, {"member": "amorphous HfO₂ with 6.7 OH per nm²", "note": "1s of C in GaEt3, bonded to 2 H, C and Ga; counted from free GaEt3's C bonded to 2 H, C and Ga; its sort is unchecked against measurements", "r²SCAN": -2.01, "HSE06": -2.01, "PBEsol": -2.05}], "agreement": {"margin": 0.1, "all methods": {"on_each_member's_sign": {"agree": 4, "disagree": 0}, "on_each_pair's_order": {"agree": 5, "disagree": 0, "too_close_to_tell": 1}}, "HSE06 against r²SCAN": {"on_each_member's_sign": {"agree": 4, "disagree": 0}, "on_each_pair's_order": {"agree": 5, "disagree": 0, "too_close_to_tell": 1}, "mean_difference": 0.0025, "mean_absolute_difference_as_percent_of_the_mean_size": 0.9, "mean_absolute_difference_in_changes_between_members_as_percent_of_their_mean_size": 5.7}, "PBEsol against r²SCAN": {"on_each_member's_sign": {"agree": 4, "disagree": 0}, "on_each_pair's_order": {"agree": 5, "disagree": 0, "too_close_to_tell": 1}, "mean_difference": -0.0475, "mean_absolute_difference_as_percent_of_the_mean_size": 3.3, "mean_absolute_difference_in_changes_between_members_as_percent_of_their_mean_size": 3.4}}}, {"quantity": "shift from free GaEt3's C bonded to 3 H and C, in eV", "methods_and_checks": ["Plane-wave PAW DFT in VASP 6.6.1, as the difference of total energies with and without a core hole, corrected on a surface for the hole's periodic images. Each functional takes the same structure, which r²SCAN+rVV10 in our DFT code relaxed, mostly from a learned potential's proposal. Each element's binding energies are tied to one measured line, so the functionals' agreement on their size shows little, and it's their changes between members that test them. The runs have a frozen core, and on our test molecules r²SCAN's 2p shifts of Al, Si, P and S were on average 6 to 7% larger than all-electron PySCF's, by up to 0.6 eV, and some metals' were off by as large a share or more. A small shift whose initial- and final-state parts nearly cancel can be off by a larger one. A member with unlike atoms of an element gives the sort that its note names. Unless the quantity names an element, that atom can be of another element from one member to the next, as the one that binds comes first. Outside metals each face has its own zero, its vacuum level, so a change of binding energy between faces includes that of their potentials, and spectra wouldn't show it as it stands. Members can differ in their site and coverage, and their own records have the known errors."], "members": [{"member": "amorphous Al₂O₃ with 7.2 OH per nm²", "note": "1s of C in GaEt3, bonded to 3 H and C; counted from free GaEt3's C bonded to 3 H and C; its sort is unchecked against measurements", "r²SCAN": -1.09, "HSE06": -1.09, "PBEsol": -1.12}, {"member": "amorphous SiO₂ with 4.1 OH per nm²", "note": "1s of C in GaEt3 (which has no bond to the surface), bonded to 3 H and C; the mean of 2 at -1.04 and 1 at -0.44 in r²SCAN; counted from free GaEt3's C bonded to 3 H and C; its sort is unchecked against measurements", "r²SCAN": -0.84, "HSE06": -0.84, "PBEsol": -0.88}, {"member": "amorphous InGaZnO₄ with 6.9 OH per nm²", "note": "1s of C in GaEt3, bonded to 3 H and C; counted from free GaEt3's C bonded to 3 H and C; its sort is unchecked against measurements", "r²SCAN": -1.1, "HSE06": -1.06, "PBEsol": -1.19}, {"member": "amorphous HfO₂ with 6.7 OH per nm²", "note": "1s of C in GaEt3, bonded to 3 H and C; counted from free GaEt3's C bonded to 3 H and C; its sort is unchecked against measurements", "r²SCAN": -1.51, "HSE06": -1.5, "PBEsol": -1.54}], "agreement": {"margin": 0.1, "all methods": {"on_each_member's_sign": {"agree": 4, "disagree": 0}, "on_each_pair's_order": {"agree": 5, "disagree": 0, "too_close_to_tell": 1}}, "HSE06 against r²SCAN": {"on_each_member's_sign": {"agree": 4, "disagree": 0}, "on_each_pair's_order": {"agree": 5, "disagree": 0, "too_close_to_tell": 1}, "mean_difference": 0.0125, "mean_absolute_difference_as_percent_of_the_mean_size": 1.1, "mean_absolute_difference_in_changes_between_members_as_percent_of_their_mean_size": 6.4}, "PBEsol against r²SCAN": {"on_each_member's_sign": {"agree": 4, "disagree": 0}, "on_each_pair's_order": {"agree": 5, "disagree": 0, "too_close_to_tell": 1}, "mean_difference": -0.0475, "mean_absolute_difference_as_percent_of_the_mean_size": 4.2, "mean_absolute_difference_in_changes_between_members_as_percent_of_their_mean_size": 9.4}}}, {"quantity": "shift from the substrate's own line, of a surface atom that the species has changed, in eV", "methods_and_checks": ["Plane-wave PAW DFT in VASP 6.6.1, as the difference of total energies with and without a core hole, corrected on a surface for the hole's periodic images. Each functional takes the same structure, which r²SCAN+rVV10 in our DFT code relaxed, mostly from a learned potential's proposal. Each element's binding energies are tied to one measured line, so the functionals' agreement on their size shows little, and it's their changes between members that test them. The runs have a frozen core, and on our test molecules r²SCAN's 2p shifts of Al, Si, P and S were on average 6 to 7% larger than all-electron PySCF's, by up to 0.6 eV, and some metals' were off by as large a share or more. A small shift whose initial- and final-state parts nearly cancel can be off by a larger one. A member with unlike atoms of an element gives the sort that its note names. Unless the quantity names an element, that atom can be of another element from one member to the next, as the one that binds comes first. Outside metals each face has its own zero, its vacuum level, so a change of binding energy between faces includes that of their potentials, and spectra wouldn't show it as it stands. Members can differ in their site and coverage, and their own records have the known errors."], "members": [{"member": "amorphous Al₂O₃ with 7.2 OH per nm²", "note": "1s of surface O bonded to H and Al, and to Ga of the species; its sort is unchecked against measurements", "r²SCAN": 0.96, "HSE06": 0.96, "PBEsol": 0.92}, {"member": "amorphous InGaZnO₄ with 6.9 OH per nm²", "note": "1s of surface O bonded to H and Ga, and to Ga of the species; its sort is unchecked against measurements", "r²SCAN": 2.13, "HSE06": 2.16, "PBEsol": 1.97}, {"member": "amorphous HfO₂ with 6.7 OH per nm²", "note": "1s of surface O bonded to H and Hf, and to Ga of the species; its sort is unchecked against measurements", "r²SCAN": 1.28, "HSE06": 1.25, "PBEsol": 1.11}], "agreement": {"margin": 0.1, "all methods": {"on_each_member's_sign": {"agree": 3, "disagree": 0}, "on_each_pair's_order": {"agree": 3, "disagree": 0}}, "HSE06 against r²SCAN": {"on_each_member's_sign": {"agree": 3, "disagree": 0}, "on_each_pair's_order": {"agree": 3, "disagree": 0}, "mean_difference": 0.0, "mean_absolute_difference_as_percent_of_the_mean_size": 1.4, "mean_absolute_difference_in_changes_between_members_as_percent_of_their_mean_size": 5.1}, "PBEsol against r²SCAN": {"on_each_member's_sign": {"agree": 3, "disagree": 0}, "on_each_pair's_order": {"agree": 3, "disagree": 0}, "mean_difference": -0.123, "mean_absolute_difference_as_percent_of_the_mean_size": 8.5, "mean_absolute_difference_in_changes_between_members_as_percent_of_their_mean_size": 11.1}}}]}